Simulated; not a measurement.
{"formula": "Rb2RuBr2F4", "space_group": "P-1", "property": "band gap", "method": {"name": "HSE06, without phonons or spin–orbit coupling", "program": "dft", "known_error": "In our one test on a magnet of a 4d or 5d metal HSE06's gap was about 2 eV wider than the measured one, and in 44 magnetic insulators of 3d metals it missed by 0.7 eV on average."}, "notes": ["Whether the gap is direct is judged in the zone of the magnetic cell, which is 4 times as large as the crystal's primitive cell and folds its bands.", "The remaining notes are on the crystal's structure and ground state.", "r²SCAN can choose the wrong magnetic order, or give one to a crystal that really has none."], "caution": "The crystal's structure or ground state is in some doubt; see the notes after the results.", "structure": {"cell": {"a": 6.18, "b": 6.695, "c": 6.753, "alpha": 115.5, "beta": 95.33, "gamma": 116.01}, "sites": [["Rb", "2i", 0.2644, 0.5495, 0.8103], ["Ru", "1a", 0, 0, 0], ["Br", "2i", 0.2717, 0.0512, 0.3365], ["F", "2i", 0.1979, 0.3781, 0.1328], ["F", "2i", 0.2348, 0.9765, 0.8424]], "relaxed_in": "r²SCAN", "starting_structure": "a calculated one from the Alexandria database"}, "values": {"band_gap_eV": 2.13, "gap_type": "direct", "least_direct_gap_eV": 2.13}, "ground_state": {"method": "r²SCAN", "program": "dft", "energy_above_hull_meV_per_atom": 29, "band_gap_eV": 0.63, "magnetic_order": "antiferromagnetic"}, "notes_on_the_results": {"notes": ["The remaining notes are on the crystal's structure and ground state.", "The crystal's relaxation began in space group I4/mmm with 9 atoms in the primitive cell, and didn't keep that symmetry.", "The ground state leaves out spin–orbit coupling, which is strong on Ru, and can change or remove the moments, and with them the order and any gap."]}, "run_times": {"this_property": ["HSE06 single point with band energies (36 atoms, 8 k-points, bands at 5 k-points, spin-polarised): 2.6 min on 32 vCPUs (Intel Xeon)."]}}